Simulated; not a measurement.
{"formula": "NiRh2F11", "space_group": "Iba2", "property": "effective masses", "method": {"name": "r²SCAN+U+rVV10 without spin–orbit coupling or phonons, as the bare bands' conductivity masses, averaged over each edge's carriers at 300 K", "program": "The DFT code and BoltzTraP2 26.3.1"}, "notes": ["The layers lie in the ac plane.", "A carrier's mass is the harmonic mean over directions.", "The distance to the next band is the least at one k-point, among the states within 0.1 eV of the edge.", "A density-of-states mass is that of one band with both spins which would hold as many carriers.", "The moments are held in their order, which a real crystal may have lost at 300 K. Another order, even of nearly the same energy, can halve or double a heavy mass.", "Values are capped at 50 mₑ. A heavier mass is only rough, and the interpolation's noise can make it far too light.", "These masses can depend strongly on the U, and with the same U two codes differed by a quarter in one of our tests. Real carriers in such a crystal may hop as small polarons, which are left out.", "Coordinates of k are in the reciprocal axes of the conventional cell.", "The remaining notes are on the crystal's structure and ground state.", "r²SCAN+U+rVV10 can choose the wrong magnetic order, or give one to a crystal that really has none.", "With a U, an order of the d orbitals can distort a crystal far more than it really does."], "caution": "Some of these results are doubtful; see the notes after them.", "values": {"electron_mass_mₑ": 9.8, "electron_masses_by_direction_mₑ": {"along a": 4.1, "along b": 25, "along c": 41}, "electron_mass_within_layers_mₑ": 7.5, "electron_density_of_states_mass_mₑ": 8.6, "effective_density_of_conduction_states_at_300_K_per_cm3": 6.3e+20, "conduction_bottom_at": "near k = (0.57, 0, 0)", "distance_to_the_next_conduction_band_of_its_spin_eV": 0.0, "distance_to_the_conduction_bottom_of_the_other_spin_eV": 1.9, "hole_mass_mₑ": 13, "hole_masses_by_direction_mₑ": {"along a": 6.0, "along c": 20, "along b": "over 50"}, "hole_mass_within_layers_mₑ": 9.3, "hole_density_of_states_mass_mₑ": 10, "effective_density_of_valence_states_at_300_K_per_cm3": 8.1e+20, "valence_top_at": "zone-boundary point k = (0.5, 0.5, 0)", "distance_to_the_next_valence_band_of_its_spin_eV": 0.0, "distance_to_the_valence_top_of_the_other_spin_eV": 0.41}, "structure": {"cell": {"a": 7.462, "b": 10.775, "c": 9.412}, "sites": [["Ni", "4a", 0, 0, 0], ["Rh", "8c", 0.1902, 0.4073, 0.1899], ["F", "4b", 0, 0.5, 0.2904], ["F", "8c", 0.0471, 0.3854, 0.0342], ["F", "8c", 0.1109, 0.2626, 0.2698], ["F", "8c", 0.1201, 0.1617, 0.5786], ["F", "8c", 0.1511, 0.0714, 0.8511], ["F", "8c", 0.2037, 0.0576, 0.1238]], "relaxed_in": "r²SCAN+U+rVV10 (U = 2.4 eV on Ni)", "starting_structure": "a calculated one from the Alexandria database"}, "ground_state": {"method": "r²SCAN+U+rVV10", "program": "dft", "energy_above_hull_meV_per_atom": 83, "magnetic_order": "ferromagnetic", "kind_of_order_is_decided_in_this_method": false}, "notes_on_the_results": {"notes": ["The valence band comes within 0.02 eV of its top at a point near k = (0.57, 0, 0) too.", "Holes, whose edge lies at the zone-boundary point k = (0.5, 0.5, 0): 6.01 mₑ along a, 20.4 along c and 120 along b, with a harmonic mean of 13.4. Within the layers the mass runs from 6.01 mₑ along a to 20.4 along c, with a harmonic mean of 9.28. Their band comes within 0.02 eV of that edge at a point near k = (0.57, 0, 0), where the gap counts as direct. Their density-of-states mass, that of one band with both spins which would hold as many carriers as all their valleys do, is 10.2 mₑ. At the edge's own wavevector, the next band of its spin lies 0.03 eV lower. Among the states within 0.1 eV of the edge, that vertical distance falls to zero. The other spin's edge lies about 0.41 eV lower.", "The gap of these bands, 0.11 eV, is well under HSE06's, 0.38, but HSE06 can overstate the gaps of such compounds, so either may be the nearer.", "The real crystal may be a metal, without these band edges.", "The remaining notes are on the crystal's structure and ground state.", "The crystal's relaxation began in space group Ibam with 28 atoms in the primitive cell, and didn't keep that symmetry.", "The magnetic order is undecided, since an order that lay near or below parallel spins in rougher runs has no final run on this structure.", "The crystal has moments on Rh, which has no U, and in our tests on such compounds so narrow a gap in r²SCAN+U+rVV10 was typically a seventh of HSE06's.", "The ground state leaves out spin–orbit coupling, which is strong on Rh, and can change or remove the moments, and with them the order and any gap."], "on_the_method": {"known_error": "We have no test on magnets or on bands as narrow as its electrons' and holes', whose masses depend strongly on the functional and the U, and whose real carriers often hop as small polarons."}}, "run_times": {"this_property": ["r²SCAN+U+rVV10 single point with band energies, 8 runs (28 atoms, 96 k-points, spin-polarised): from 29 s (bands at 1 k-point) to 2.4 min (bands at 160 k-points) on 16 vCPUs (AMD EPYC), summing to 13 min.", "BoltzTraP2, band interpolation and Boltzmann transport (28 atoms, 10 bands, 212 irreducible k-points): 5 s on 4 vCPUs (AMD EPYC).", "Together these used 3.4 vCPU-hours."]}}